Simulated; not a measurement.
{"molecule": "MoH", "what": "How molybdenum monohydride ionises, takes up an electron and breaks into ions, in the gas", "formula": "HMo", "about": "Each species is calculated as one molecule in vacuum, in its lowest form found. Molecules are chosen to fill series, and some have never been made.", "series": ["The ions of MH, in the gas", "The ions of MoX, in the gas", "The ions of MoOₙH, in the gas", "The ions of Mo(NtBu)ₙH, in the gas", "The ions of MoCpₙH, in the gas", "The ions of Mo(EtCp)ₙH, in the gas", "The ions of Mo(iPrCp)ₙH, in the gas", "The ions of MoHₙ, in the gas", "The ions of MoHFₙ, in the gas", "The ions of MoHClₙ, in the gas", "The ions of MoH(CO)ₙ, in the gas", "Ions by the loss of H from MH, in the gas", "Ions by the loss of X from MoX, in the gas", "Ions by the loss of H from MoOₙH, in the gas", "Ions by the loss of H from Mo(NtBu)ₙH, in the gas", "Ions by the loss of H from MoCpₙH, in the gas", "Ions by the loss of H from Mo(EtCp)ₙH, in the gas", "Ions by the loss of H from Mo(iPrCp)ₙH, in the gas", "Ions by the loss of H from MoHₙ, in the gas", "Ions by the loss of H from MoHFₙ, in the gas", "Ions by the loss of H from MoHClₙ, in the gas", "Ions by the loss of H from MoH(CO)ₙ, in the gas"], "method": {"program": "PySCF 2.15.1, with density fitting. Our own code converges most of its orbitals, by direct minimisation, moves the atoms, and does some of its sums in a faster order.", "structures": "Relaxed in ωB97X-D3(BJ) and def2-TZVP (def2-SVP on C and H past 12 atoms), with core potentials beyond Kr, and with diffuse s and p functions for an anion. Differences of its forces gave the harmonic vibrations. Hirshfeld's charges and spins rest on spherical, spin-restricted Hartree–Fock atoms in their ground configurations, with fractional fillings.", "search": "A neutral's shapes, conformers and spins were searched with the learned potential OrbMol-v2, and then with DFT. Each ion was relaxed in its likely spins, first in def2-SVP, from the neutral's structure, from forms that the potential proposed and, with up to 8 atoms, from stretched and bent ones. It's the lowest form that any start reached, even if its bonds changed. Other isomers weren't searched for, and may lie lower.", "energies": "Differences of single points on those structures, with all electrons and scalar relativity (X2C), in x2c-TZVPPall with diffuse s, p and d functions (on H, x2c-TZVPall with a diffuse s). Each electronic state is the lowest found in ωB97X-D3(BJ), and the other methods start from it. Open shells are unrestricted, and so is a singlet where that was found to lower it. The main method is ωB97M-V, whose VV10 term is added after convergence, and B2GP-PLYP is a double hybrid. Each species has the spin that is lowest in ωB97M-V, unless all three other functionals put another lower. PBE0, and r²SCAN more so, tend to spread a hole or an extra electron too widely, which makes such ions too stable. An anion counts only if it holds its electron, in ωB97M-V and at its own structure, since the energy of one that doesn't depends on the basis.", "CCSD(T)": "On BHandHLYP's determinant of the same state, in x2c-QZVPPall with diffuse s to f functions (on H, x2c-TZVPPall with diffuse s and p). The empty orbitals are cut to the natural ones with fillings over about 10⁻⁴, and MP2 adds the rest. The valence is correlated, with the outer core of groups 1 to 12 and the filled d shell of groups 13 and 14. It isn't extrapolated to a complete basis.", "shared_terms": "Every method's value includes the same spin–orbit shift, from two-component X2C with Boettger's screening, in a split-valence basis, with 30% exact and 70% non-collinear Slater exchange, whose spin part is scaled where a transition metal's spin would otherwise change. In tests that scaling itself lowered a state by up to 0.14 eV (2% of an ionisation energy), and which states had it isn't recorded. The shift can also miss much of a degenerate level's lowering, which matters most in small radicals of heavy metals. Adiabatic values and thresholds are for 0 K, with the same unscaled zero-point energies. Vertical ones have none. An affinity is positive where the anion lies below the neutral."}, "checks_against_measurements": ["On 24 measured vertical ionisation energies of transition metals' compounds (d⁰ and d¹⁰ halides and oxides, metallocenes and two carbonyls), ωB97M-V is off by a mean of 0.22 eV (2.3%), which passes the limit of 5% that was set beforehand, as do its trends. It had no case like this one, so this counts as unchecked.", "On 23 measured adiabatic ionisation energies of transition metals' compounds (small oxides, carbonyls, Cp compounds and three monofluorides), ωB97M-V is off by a mean of 0.22 eV (2.9%), which passes the limit of 5% that was set beforehand, as do its trends. It had no case like this one, so this counts as unchecked.", "On 36 measured adiabatic electron affinities of transition metals' compounds (mostly oxides and carbonyls, with only two halides), ωB97M-V is off by a mean of 0.20 eV (9.8%), which passes the limit of 12% that was set beforehand, as do its trends. It had no case like this one, so this counts as unchecked.", "On 14 measured vertical detachment energies (two thirds of them of metal halides' closed-shell anions), ωB97M-V is off by a mean of 0.13 eV (2.7%), but that is too few to judge. It gave no value for 1 more. Its mean signed error is -2.0%, and its largest is 0.22 eV. Its differences between related molecules are 17% off, and 5 of the 5 that are clearly not zero have the right sign. The other methods' mean errors are PBE0-D3(BJ) 11.1% on 14, r²SCAN-D4 15.0% on 14, B2GP-PLYP-D3(BJ) 5.4% on 14, CCSD(T) 1.2% on 14.", "On 16 measured thresholds of dissociative ionisation (of halomethanes, three hydrides and three carbonyls), ωB97M-V is off by a mean of 0.25 eV (2.1%), which passes the limit of 3% that was set beforehand, as do its trends. It had no case like this one, so this counts as unchecked.", "Vertical affinities and the other thresholds have no check of their own."], "check_of_the_search": "120 of these molecules, of up to 25 atoms, were drawn at random and calculated again from other starts, with twice the search. Of 63 main-group ones, 59 kept their ionisation energies and adiabatic affinity within 0.05 eV (about 0.5% of an ionisation energy), and in 1 a value changed by over 0.2 eV or only one search found the ion. Of 57 with a transition metal, 54 kept their ionisation energies and adiabatic affinity within 0.05 eV (about 0.5% of an ionisation energy), and in none a value changed by over 0.2 eV or only one search found the ion.", "check_in_a_second_code": "Psi4 1.11 repeated ωB97M-V's single points for 56 small molecules drawn at random, from its own first guess and with no search for the electronic state. Of 99 adiabatic ionisation energies and affinities, 88 agree within 0.02 eV (about 0.2% of an ionisation energy, or 1% of an affinity), and 9 differ by over 0.1 eV. In 8 of those Psi4's total energies are the higher, as they would be if it stopped in a higher state. The median difference is 0.3 meV. ", "doubts": ["Some of these results are doubtful; see the notes after them."], "ionisation": {"vertical_ionisation_energy": {"eV": {"ωB97M-V": 7.49, "PBE0-D3(BJ)": 7.72, "r²SCAN-D4": 7.92, "B2GP-PLYP-D3(BJ)": 7.57, "CCSD(T)": 7.65}, "agreement": "They agree on its sign, and span 0.43 eV (6% of ωB97M-V's).", "of_which_eV": {"spin–orbit": 0.0}}, "adiabatic_ionisation_energy": {"eV": {"ωB97M-V": 7.48, "PBE0-D3(BJ)": 7.71, "r²SCAN-D4": 7.92, "B2GP-PLYP-D3(BJ)": 7.56, "CCSD(T)": 7.65}, "agreement": "They agree on its sign, and span 0.44 eV (6% of ωB97M-V's).", "of_which_eV": {"zero-point": 0.01, "spin–orbit": 0.0}}, "the_ion's_relaxation_from_the_neutral's_structure_in_ωB97M-V_eV": -0.02, "the_orbital_that_is_emptied_in_ωB97M-V": {"percent_on": {"Mo 5s": 62, "Mo 4d": 31, "H 1s": 4}, "rms_radius_Å": 1.8, "without_that_electron_it_is_a": "quintet"}}, "attachment": {"vertical_electron_affinity": {"eV": {"ωB97M-V": 0.51, "PBE0-D3(BJ)": 0.34, "r²SCAN-D4": 0.35, "B2GP-PLYP-D3(BJ)": 0.4, "CCSD(T)": 0.56}, "agreement": "They agree on its sign, and span 0.22 eV (43% of ωB97M-V's).", "of_which_eV": {"spin–orbit": 0.0}}, "adiabatic_electron_affinity": {"eV": {"ωB97M-V": 0.53, "PBE0-D3(BJ)": 0.35, "r²SCAN-D4": 0.36, "B2GP-PLYP-D3(BJ)": 0.41, "CCSD(T)": 0.57}, "agreement": "They agree on its sign, and span 0.22 eV (42% of ωB97M-V's).", "of_which_eV": {"zero-point": 0.01, "spin–orbit": 0.0}}, "anion's_vertical_detachment_energy": {"eV": {"ωB97M-V": 0.53, "PBE0-D3(BJ)": 0.36, "r²SCAN-D4": 0.36, "B2GP-PLYP-D3(BJ)": 0.41, "CCSD(T)": 0.57}, "agreement": "They agree on its sign, and span 0.21 eV (40% of ωB97M-V's).", "of_which_eV": {"spin–orbit": 0.0}}, "the_ion's_relaxation_from_the_neutral's_structure_in_ωB97M-V_eV": -0.01, "the_extra_electron's_orbital_in_the_relaxed_anion_in_ωB97M-V": {"percent_on": {"Mo 5s": 72, "H 1s": 6, "beyond the free atoms' filled and partly filled shells": 18}, "rms_radius_Å": 3.0, "without_that_electron_it_is_a": "sextet"}}, "breaking": {"a_threshold_is": "The least energy that an electron has to bring, for two parts at rest in their lowest forms. An ion can appear later than that, since no barrier or rate of breaking is calculated, and attachment happens only at the molecule's resonances, which aren't calculated either. A negative threshold means that the step gives out energy. To break a bond into neutrals or an ion pair, an electron usually has to excite the molecule first, which can take several eV more than the energy given. Only the breaks that are listed were calculated, and another, such as one within a ligand or the loss of H2 or HX, may need less.", "breaks": [{"parts": [{"species": "Mo", "name": "molybdenum atom", "spins": {"Mo": "septet", "Mo⁺": "sextet", "Mo⁻": "sextet"}, "in_ωB97M-V_eV": {"adiabatic ionisation energy": 6.91, "adiabatic electron affinity": 0.62}}, {"species": "H", "name": "hydrogen atom", "spins": {"H": "doublet", "H⁺": "singlet", "H⁻": "singlet"}, "in_ωB97M-V_eV": {"adiabatic ionisation energy": 13.45, "adiabatic electron affinity": 0.76}}], "thresholds": [{"bond dissociation energy at 0 K": "MoH → Mo + H", "eV": {"ωB97M-V": 2.36, "PBE0-D3(BJ)": 2.26, "r²SCAN-D4": 2.3, "B2GP-PLYP-D3(BJ)": 2.32, "CCSD(T)": 2.32}, "agreement": "They agree on its sign, and span 0.10 eV (4% of ωB97M-V's).", "of_which_eV": {"zero-point": -0.11, "spin–orbit": 0.0}}, {"dissociative ionisation": "e⁻ + MoH → Mo⁺ + H + 2 e⁻", "eV": {"ωB97M-V": 9.28, "PBE0-D3(BJ)": 9.45, "r²SCAN-D4": 9.78, "B2GP-PLYP-D3(BJ)": 9.29, "CCSD(T)": 9.41}, "agreement": "They agree on its sign, and span 0.50 eV (5% of ωB97M-V's).", "of_which_eV": {"zero-point": -0.11, "spin–orbit": 0.0}, "dissociation_energy_of_MoH⁺_into_these_in_ωB97M-V_eV": 1.79}, {"dissociative ionisation": "e⁻ + MoH → Mo + H⁺ + 2 e⁻", "eV": {"ωB97M-V": 15.82, "PBE0-D3(BJ)": 15.9, "r²SCAN-D4": 15.91, "B2GP-PLYP-D3(BJ)": 15.89, "CCSD(T)": 15.92}, "agreement": "They agree on its sign, and span 0.10 eV (1% of ωB97M-V's).", "of_which_eV": {"zero-point": -0.11, "spin–orbit": 0.0}, "dissociation_energy_of_MoH⁺_into_these_in_ωB97M-V_eV": 8.33}, {"dissociative attachment": "e⁻ + MoH → Mo⁻ + H", "eV": {"ωB97M-V": 1.75, "PBE0-D3(BJ)": 1.91, "r²SCAN-D4": 1.98, "B2GP-PLYP-D3(BJ)": 1.75, "CCSD(T)": 1.62}, "agreement": "They agree on its sign, and span 0.36 eV (21% of ωB97M-V's).", "of_which_eV": {"zero-point": -0.11, "spin–orbit": 0.0}, "dissociation_energy_of_MoH⁻_into_these_in_ωB97M-V_eV": 2.28}, {"dissociative attachment": "e⁻ + MoH → Mo + H⁻", "eV": {"ωB97M-V": 1.6, "PBE0-D3(BJ)": 1.67, "r²SCAN-D4": 1.62, "B2GP-PLYP-D3(BJ)": 1.81, "CCSD(T)": 1.6}, "agreement": "They agree on its sign, and span 0.21 eV (13% of ωB97M-V's).", "of_which_eV": {"zero-point": -0.11, "spin–orbit": 0.0}, "dissociation_energy_of_MoH⁻_into_these_in_ωB97M-V_eV": 2.13}, {"ion pair": "e⁻ + MoH → Mo⁺ + H⁻ + e⁻", "eV": {"ωB97M-V": 8.52, "PBE0-D3(BJ)": 8.87, "r²SCAN-D4": 9.1, "B2GP-PLYP-D3(BJ)": 8.78, "CCSD(T)": 8.68}, "agreement": "They agree on its sign, and span 0.58 eV (7% of ωB97M-V's).", "of_which_eV": {"zero-point": -0.11, "spin–orbit": 0.0}}]}], "notes": ["In ωB97M-V the lowest dissociative ionisation here is e⁻ + MoH → Mo⁺ + H + 2 e⁻, at 9.28 eV. It's the lowest in the other methods too.", "In ωB97M-V the lowest dissociative attachment here is e⁻ + MoH → Mo + H⁻, at 1.60 eV. Another is lower in B2GP-PLYP-D3(BJ)."]}, "structures": [{"species": "MoH", "spin": "sextet", "⟨S²⟩_in_ωB97M-V": 8.77, "spins_relaxed": ["doublet", "quartet", "sextet"], "starts_relaxed": {"by the learned potential": 30, "by DFT": 9}, "in_ωB97X-D3(BJ)": {"parts": [{"part": "Mo", "count": 1, "Hirshfeld_charge_e": 0.18, "Hirshfeld_spin": 4.99}, {"part": "H", "count": 1, "distances_Å": {"Mo–H": 1.724}, "Hirshfeld_charge_e": -0.18, "Hirshfeld_spin": 0.01}], "zero_point_energy_eV": 0.109, "harmonic_wavenumbers_cm⁻¹": "1765", "atoms_Å": "Mo 0.000 0.000 0.000; H -1.719 0.133 -0.021"}}, {"species": "MoH⁺", "spin": "quintet", "⟨S²⟩_in_ωB97M-V": 6.04, "spins_relaxed": ["singlet", "triplet", "quintet", "septet"], "starts_relaxed": {"by DFT": 7}, "in_ωB97X-D3(BJ)": {"parts": [{"part": "Mo", "count": 1, "Hirshfeld_charge_e": 1.07, "Hirshfeld_spin": 4.01}, {"part": "H", "count": 1, "distances_Å": {"Mo–H": 1.665}, "Hirshfeld_charge_e": -0.07, "Hirshfeld_spin": -0.01}], "zero_point_energy_eV": 0.123, "harmonic_wavenumbers_cm⁻¹": "1991", "atoms_Å": "Mo 0.000 0.000 0.000; H -1.657 0.159 -0.031"}}, {"species": "MoH⁻", "spin": "quintet", "⟨S²⟩_in_ωB97M-V": 6.45, "spins_relaxed": ["singlet", "triplet", "quintet", "septet"], "electronic_energies_of_other_low_spins_over_this_one_eV": {"septet": {"ωB97M-V": 0.16, "PBE0-D3(BJ)": -0.04, "r²SCAN-D4": -0.05, "B2GP-PLYP-D3(BJ)": 0.12}}, "starts_relaxed": {"by DFT": 10}, "in_ωB97X-D3(BJ)": {"parts": [{"part": "Mo", "count": 1, "Hirshfeld_charge_e": -0.75, "Hirshfeld_spin": 4.0}, {"part": "H", "count": 1, "distances_Å": {"Mo–H": 1.769}, "Hirshfeld_charge_e": -0.25, "Hirshfeld_spin": 0.0}], "zero_point_energy_eV": 0.096, "harmonic_wavenumbers_cm⁻¹": "1553", "atoms_Å": "Mo 0.000 0.000 0.000; H -1.761 0.169 -0.033"}}], "notes_on_the_results": {"doubts": ["The methods disagree on the spin of MoH⁻: the septet is lower in PBE0-D3(BJ) and r²SCAN-D4, by up to 0.05 eV. The relaxed MoH⁻ is taken as the quintet in every method.", "In the reference determinant of CCSD(T), MoH⁻ is a mixture of spins (⟨S²⟩ is 6.57, against 6.00 for a pure quintet), which makes CCSD(T) and B2GP-PLYP-D3(BJ) less sure.", "In the reference determinant of CCSD(T), MoH⁻ at the neutral's structure is a mixture of spins (⟨S²⟩ is 6.55, against 6.00 for a pure quintet), which makes CCSD(T) and B2GP-PLYP-D3(BJ) less sure."]}, "run_times": ["search over shapes, conformers and spins, with the learned potential OrbMol-v2 (2 atoms): 13 s on 4 vCPUs (AMD EPYC).", "ωB97X-D3(BJ) relaxations of a neutral species, with its vibrations, and its single points in four functionals and with spin–orbit coupling, and its ions at that structure, its Hartree–Fock orbitals and its dipole in small fields, in PySCF, 3 runs (1 to 2 atoms): 6 to 98 s each on 4 vCPUs (AMD EPYC).", "CCSD(T) in a quadruple-zeta basis, in PySCF, 9 runs (1 to 2 atoms): 4 to 56 s each on 4 vCPUs (AMD EPYC).", "ωB97X-D3(BJ) relaxations of a cation, with its vibrations, and its single points in four functionals and with spin–orbit coupling, in PySCF, 3 runs (1 to 2 atoms): 4 to 46 s each on 4 vCPUs (AMD EPYC).", "ωB97X-D3(BJ) relaxations of an anion, with its vibrations, and its single points in four functionals and with spin–orbit coupling, in PySCF, 3 runs (1 to 2 atoms): 4 to 84 s each on 4 vCPUs (AMD EPYC)."]}